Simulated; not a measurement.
{"formula": "C16H16O6", "space_group": "P-1", "property": "spin–orbit splittings at the band edges", "method": {"name": "r²SCAN with spin–orbit coupling", "program": "dft", "known_error": "In our tests on 11 semiconductors with no atom heavier than tellurium, r²SCAN's split-off energies were typically 5% under the measured ones (in Carrier and Wei, arXiv:cond-mat/0403409), while its gaps are usually too narrow, and its spin splittings have had only one test against measurement (Sakano et al., arXiv:1205.3005)."}, "notes": ["The bands, and so the gap, were made self-consistent with spin–orbit coupling, with no atom moved.", "The crystal has an inversion, which with time reversal keeps every level twofold, so no band's spins are split.", "Coordinates of k are in the reciprocal axes of the conventional cell.", "The remaining notes are on the crystal's structure and ground state.", "In a crystal of molecules, the gap in r²SCAN+rVV10 was typically 35 to 45% narrower than by G₀W₀ in our tests."], "structure": {"cell": {"a": 6.78, "b": 7.298, "c": 7.922, "alpha": 67.8, "beta": 73.83, "gamma": 73.55}, "sites": [["C", "2i", 0.0057, 0.2664, 0.4056], ["C", "2i", 0.1805, 0.4699, 0.1288], ["C", "2i", 0.2446, 0.6724, 0.0424], ["C", "2i", 0.3426, 0.0428, 0.8159], ["C", "2i", 0.3883, 0.8823, 0.7507], ["C", "2i", 0.3816, 0.2324, 0.6922], ["C", "2i", 0.4679, 0.26, 0.5082], ["C", "2i", 0.4797, 0.9035, 0.5607], ["H", "2i", 0.0593, 0.7267, 0.4547], ["H", "2i", 0.115, 0.7357, 0.6595], ["H", "2i", 0.1008, 0.7883, 0.0471], ["H", "2i", 0.1319, 0.1348, 0.4065], ["H", "2i", 0.28, 0.0278, 0.9607], ["H", "2i", 0.3437, 0.6838, 0.125], ["H", "2i", 0.339, 0.3559, 0.7478], ["H", "2i", 0.5059, 0.5932, 0.5862], ["O", "2i", 0.0867, 0.4486, 0.3048], ["O", "2i", 0.2056, 0.3477, 0.0523], ["O", "2i", 0.3514, 0.6942, 0.8578]], "relaxed_in": "r²SCAN+rVV10", "starting_structure": "a measured one from the Crystallography Open Database"}, "values": {"r²SCAN_gap_without_the_coupling_eV": 3.12, "r²SCAN_gap_with_the_coupling_eV": 3.12, "valence_top_at": "zone-boundary point k = (0.5, 0.5, 0.5)", "conduction_bottom_at": "zone-boundary point k = (0.5, 0, 0)", "valence_spin_splitting_meV": 0, "valence_spin_splitting_coefficient_α_eV_Å": 0, "conduction_spin_splitting_meV": 0, "conduction_spin_splitting_coefficient_α_eV_Å": 0}, "ground_state": {"method": "r²SCAN+rVV10", "program": "dft", "energy_above_hull_meV_per_atom": 226, "magnetic_order": "none"}, "notes_on_the_results": {"notes": ["Without the coupling, neither edge is a threefold level that lies clear of the other bands, so no split-off energy is given.", "The remaining notes are on the crystal's structure and ground state.", "Its volume ends 8% smaller than in the measured structure from which it began. The calculation leaves out thermal and zero-point expansion."]}, "run_times": {"this_property": ["r²SCAN single point, 2 runs (38 atoms): 7 s (36 k-points) and 17 s (144 k-points) on 16 vCPUs (Intel Xeon).", "r²SCAN single point with band energies, 3 runs (38 atoms, 36 k-points): from 10 s (bands at 67 k-points) to 15 s (bands at 144 k-points) on 16 vCPUs, summing to 35 s.", "r²SCAN+SOC single point with band energies (38 atoms, 36 k-points, with a search for the band edges over many further k-points): 43 s on 16 vCPUs (Intel Xeon).", "Together these used 27 vCPU-minutes."]}}